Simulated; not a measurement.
{"material": "amorphous SiO₂/largely crystalline HfO₂ with an oxide layer of 50% Be and 50% Y", "family": "dipole layers between amorphous silica and largely crystalline hafnia", "design": {"dopant": "Be", "codopant": "Y", "share": 50}, "added_cations_1e14_per_cm2": {"Be": 3.63, "Y": 3.63}, "method": "Learned potentials made this structure. NEP89 quenched the two films, and PET-MAD relaxed them, and then, with every mass set to 25 u, melted the middle of the stack at 5000 K, held it at 3200 K for 4.5 ps, cooled it to 1400 K in 9 ps and then to 100 K, and relaxed it. r²SCAN at 500 eV (PAW, Γ point, dipole correction) then relaxed it for up to 12 steps, towards 0.12 eV/Å. Atoms tagged 0 stayed where the potentials put them, and those tagged 2 moved as one body. The undoped stacks' and crystalline oxides' values were calculated beforehand in the DFT code, with the same PAW files. A threshold shift is the vacuum step of a blank, which is the same stack with a layer of HfO₂, less this stack's.", "check_against_measurements": "This method missed its check: for six elements, differences between mean shifts were 0.32 V off, where 0.25 was allowed and predicting no change gives 0.44. That supports a large change's direction, and not its size. The other quantities are unchecked. No measured shift was compared for Be. Measured with Y alone, in other stacks: −0.14 V for 0.1 nm of its oxide, and −0.22 V for 0.7 nm (Zheng et al., IEEE Transactions on Electron Devices, 2022).", "limits": "There is no silicon channel, gate metal or fixed charge, and the layer was put at the interface by hand. The potentials have no explicit long-range electrostatics. PET-MAD's energies favour large dipoles more than r²SCAN's do, so it probably exaggerates differences between layers. The slab's free faces can set its gap. The melt's height is fixed by an assumed volume for each oxide, which the added thickness mostly repeats.", "note": "This is one small glass. Its step scatters from glass to glass by 0.6 to 1.2 V, depending on the layer, so only the mean of many is a prediction. A state's shares are as the DFT code divides it among the atoms, and another division would give other shares.", "zero_of_the_shifts": "The blank only adds HfO₂ to HfO₂, which should shift nothing, yet its vacuum step lies 0.26 ± 0.05 V from that of the stack with no layer, for an unknown cause. So the zero of these shifts is unsure by about that much, and those from the blank were mostly more negative than the measured ones. This layer's mean shift is negative from the blank and positive from the stack with no layer, so the calculation doesn't show which way it moves a threshold.", "threshold_shift_of_all_cells_V": {"mean": -0.148, "standard_error": 0.07, "cells": 128, "mean_from_the_stack_with_no_layer": 0.117}, "r2SCAN": {"vacuum_step_hafnia_less_silica_eV": -0.177, "slab_gap_eV": 3.471, "highest_filled_state_shares": {"O": 0.94, "Si": 0.0, "Hf": 0.04, "Y": 0.02, "Be": 0.0}, "lowest_empty_state_shares": {"O": 0.55, "Si": 0.45, "Hf": 0.0, "Y": 0.0, "Be": 0.0}, "threshold_shift_V": -0.822, "largest_force_left_eV_per_angstrom": 0.101, "dopants": {"Be": {"effective_coordination_number": 3.13, "oxygen_bond_angstrom": 1.559, "share_of_its_oxygens_on_Si": 0.46, "share_of_its_oxygens_on_Hf": 0.62}, "Y": {"effective_coordination_number": 4.85, "oxygen_bond_angstrom": 2.263, "share_of_its_oxygens_on_Si": 0.44, "share_of_its_oxygens_on_Hf": 0.62}}, "Si_O_Si_bridges": 41, "oxygens_on_one_Si": 13, "O_O_bonds": 0}, "structure_from_the_learned_potentials": {"cell_angstrom": [10.5, 10.5, 29.0], "elements": "O O Si Si Si Si O Si O O O Si O O O O O O O O Si Si Si Si O O O O O O O Si O O O O O O Si O Si O O O Si Si Si Si O O Si Si Si O O O Si O O O O O O Si Si Si O O O O O O Hf O O O Hf O Hf O O Hf Hf O Hf O O O O Hf O Hf Hf O O O O O O O O O O O O O O O O Hf O O Hf Hf O Hf O O O O Hf Hf Hf O Hf Hf Hf Hf O O O O O O Hf O O O O Hf Hf O O Hf Y Be O O O O Y Be O Be O Y O O Be Y O O", "tags": "010000111110011101010010010000100010011011011011111011111011000100110000112111222221222122211122112221212111111212222112121212211211222112112121111111111111111111", "positions_angstrom": [[1.488, 1.186, 7.236], [3.469, 1.263, 10.399], [5.208, 3.607, 6.58], [2.001, 6.512, 8.801], [0.108, 1.765, 7.93], [2.524, 10.424, 7.01], [1.012, 3.268, 11.448], [6.304, 5.089, 13.924], [4.098, 3.206, 12.054], [4.547, 0.442, 12.575], [6.97, 3.86, 13.073], [10.142, 4.735, 8.23], [2.964, 9.984, 8.529], [7.19, 6.344, 14.465], [4.953, 9.6, 10.429], [9.472, 3.665, 16.126], [0.076, 7.246, 5.436], [7.542, 0.864, 12.86], [6.92, 10.474, 6.448], [5.77, 8.885, 13.215], [5.449, 0.636, 6.782], [6.545, 5.991, 6.722], [4.155, 4.809, 11.82], [3.738, 6.014, 6.445], [5.057, 3.62, 8.196], [6.583, 3.809, 10.299], [7.717, 6.801, 5.966], [5.443, 2.107, 6.103], [2.614, 6.814, 5.612], [1.752, 9.341, 6.078], [2.126, 7.268, 10.21], [5.653, 4.68, 9.26], [9.348, 0.839, 7.421], [1.266, 7.563, 7.805], [9.207, 0.879, 16.077], [9.539, 5.99, 7.41], [3.376, 6.123, 8.03], [3.642, 8.174, 12.077], [9.284, 5.863, 10.658], [9.103, 8.836, 6.551], [4.777, 9.338, 12.053], [0.028, 1.77, 9.539], [10.342, 3.314, 7.45], [8.852, 3.014, 11.377], [7.59, 3.978, 11.572], [9.23, 7.217, 6.366], [3.538, 1.656, 12.006], [8.498, 2.358, 16.175], [4.518, 5.236, 10.286], [9.159, 4.719, 9.489], [10.294, 2.302, 11.09], [4.172, 0.146, 9.407], [2.359, 7.228, 11.825], [10.172, 0.956, 11.97], [7.991, 5.581, 11.555], [8.573, 9.55, 11.294], [8.906, 0.128, 12.581], [7.96, 9.428, 8.645], [9.41, 9.762, 13.806], [9.051, 7.329, 9.884], [6.523, 4.466, 6.154], [3.907, 4.44, 6.017], [3.986, 0.092, 6.262], [8.518, 8.791, 9.971], [1.427, 7.761, 6.188], [8.323, 10.082, 7.219], [5.118, 5.608, 12.851], [2.639, 5.496, 12.005], [5.176, 6.732, 6.255], [1.083, 5.178, 8.841], [6.45, 5.825, 8.372], [5.37, 0.556, 8.402], [4.094, 1.368, 19.499], [2.647, 2.805, 19.483], [7.508, 4.222, 21.741], [2.806, 6.59, 15.202], [5.841, 9.27, 18.024], [9.044, 0.324, 19.871], [7.509, 8.003, 23.12], [0.514, 6.757, 21.539], [4.009, 4.228, 21.751], [5.759, 5.339, 22.025], [4.007, 8.006, 23.126], [2.223, 5.532, 19.921], [5.759, 0.095, 22.033], [0.509, 4.227, 21.751], [9.258, 1.458, 23.513], [7.825, 8.384, 18.374], [2.258, 1.462, 23.52], [4.008, 2.758, 23.144], [5.759, 1.46, 23.511], [9.175, 9.939, 17.949], [7.443, 1.652, 19.414], [0.224, 6.052, 17.578], [2.259, 9.155, 23.557], [2.259, 3.907, 23.564], [2.066, 10.394, 16.153], [0.82, 3.765, 18.332], [9.255, 3.903, 23.562], [0.512, 9.481, 21.741], [4.001, 1.509, 21.558], [7.284, 0.318, 17.88], [2.257, 6.712, 23.504], [7.11, 2.266, 15.355], [7.507, 1.505, 21.555], [9.301, 5.815, 19.84], [7.894, 5.716, 17.641], [4.02, 10.349, 18.113], [5.615, 7.984, 19.623], [1.758, 5.179, 16.284], [5.755, 5.449, 19.82], [3.997, 6.757, 21.54], [9.35, 4.331, 18.169], [0.511, 8.005, 23.125], [5.761, 9.15, 23.552], [2.259, 0.1, 22.038], [7.509, 9.477, 21.734], [9.476, 8.84, 16.229], [1.366, 7.592, 12.983], [4.007, 9.482, 21.741], [4.121, 6.583, 19.107], [0.509, 2.758, 23.145], [1.978, 9.785, 18.085], [9.26, 6.708, 23.493], [0.67, 2.027, 19.509], [9.259, 5.338, 22.025], [2.258, 5.345, 22.029], [2.543, 1.531, 15.128], [5.84, 0.304, 19.977], [5.762, 3.904, 23.563], [5.41, 4.79, 15.241], [2.187, 0.324, 19.893], [5.757, 6.71, 23.491], [0.51, 1.51, 21.558], [7.509, 2.756, 23.141], [5.904, 9.27, 15.961], [4.944, 7.316, 17.374], [9.258, 9.148, 23.55], [0.433, 0.724, 18.053], [7.322, 6.714, 19.377], [9.26, 0.094, 22.034], [4.46, 1.667, 15.472], [7.507, 6.751, 21.537], [0.69, 6.909, 19.363], [6.122, 0.392, 14.42], [1.493, 6.924, 14.34], [9.266, 2.918, 19.661], [0.369, 6.094, 14.992], [2.395, 1.511, 13.126], [5.51, 2.574, 18.799], [8.994, 6.728, 15.854], [9.474, 10.029, 15.257], [7.835, 2.822, 17.669], [2.329, 4.239, 18.886], [2.507, 7.882, 18.808], [5.016, 7.357, 15.212], [0.176, 8.733, 18.752], [0.142, 5.797, 11.433], [1.176, 4.728, 11.655], [5.578, 3.203, 16.669], [3.248, 5.028, 17.758], [2.022, 3.341, 15.643]]}, "structure_after_r2SCAN": {"cell_angstrom": [10.5, 10.5, 29.0], "elements": "O O Si Si Si Si O Si O O O Si O O O O O O O O Si Si Si Si O O O O O O O Si O O O O O O Si O Si O O O Si Si Si Si O O Si Si Si O O O Si O O O O O O Si Si Si O O O O O O Hf O O O Hf O Hf O O Hf Hf O Hf O O O O Hf O Hf Hf O O O O O O O O O O O O O O O O Hf O O Hf Hf O Hf O O O O Hf Hf Hf O Hf Hf Hf Hf O O O O O O Hf O O O O Hf Hf O O Hf Y Be O O O O Y Be O Be O Y O O Be Y O O", "tags": "010000111110011101010010010000100010011011011011111011111011000100110000112111222221222122211122112221212111111212222112121212211211222112112121111111111111111111", "positions_angstrom": [[1.488, 1.186, 7.236], [3.505, 1.267, 10.369], [5.208, 3.607, 6.58], [2.001, 6.512, 8.801], [0.108, 1.765, 7.93], [2.524, 10.424, 7.01], [0.951, 3.288, 11.45], [6.188, 4.837, 13.868], [4.037, 3.142, 12.059], [4.613, 0.366, 12.508], [6.85, 3.652, 12.972], [10.142, 4.735, 8.23], [2.964, 9.984, 8.529], [7.066, 6.059, 14.44], [4.906, 9.519, 10.346], [9.272, 3.301, 15.955], [0.076, 7.246, 5.436], [7.713, 0.66, 13.075], [6.92, 10.474, 6.448], [5.945, 8.787, 12.956], [5.449, 0.636, 6.782], [6.545, 5.991, 6.722], [4.088, 4.732, 11.787], [3.738, 6.014, 6.445], [5.057, 3.62, 8.196], [6.582, 3.772, 10.242], [7.717, 6.801, 5.966], [5.443, 2.107, 6.103], [2.614, 6.814, 5.612], [1.752, 9.341, 6.078], [2.143, 7.269, 10.21], [5.653, 4.68, 9.26], [9.348, 0.839, 7.421], [1.266, 7.563, 7.805], [8.895, 0.514, 15.86], [9.539, 5.99, 7.41], [3.376, 6.123, 8.03], [3.631, 8.142, 12.119], [9.22, 5.825, 10.664], [9.103, 8.836, 6.551], [4.819, 9.258, 11.964], [0.064, 1.746, 9.531], [10.342, 3.314, 7.45], [8.798, 2.879, 11.3], [7.564, 3.858, 11.534], [9.23, 7.217, 6.366], [3.566, 1.566, 11.983], [8.268, 2.022, 15.983], [4.494, 5.189, 10.274], [9.146, 4.697, 9.477], [10.294, 2.26, 11.081], [4.172, 0.146, 9.407], [2.348, 7.196, 11.833], [10.245, 0.937, 11.976], [7.99, 5.445, 11.607], [8.654, 9.599, 11.236], [9.067, 0.012, 12.611], [7.96, 9.428, 8.645], [9.77, 9.563, 13.663], [8.863, 7.271, 9.916], [6.523, 4.466, 6.154], [3.907, 4.44, 6.017], [3.986, 0.092, 6.262], [8.465, 8.774, 9.98], [1.427, 7.761, 6.188], [8.323, 10.082, 7.219], [5.054, 5.514, 12.818], [2.596, 5.451, 11.954], [5.176, 6.732, 6.255], [1.083, 5.178, 8.841], [6.45, 5.825, 8.372], [5.37, 0.556, 8.402], [3.859, 0.887, 19.278], [2.431, 2.327, 19.215], [7.264, 3.731, 21.514], [2.587, 6.199, 15.122], [5.595, 8.834, 17.855], [8.784, -0.169, 19.657], [7.264, 7.512, 22.893], [0.269, 6.265, 21.312], [3.764, 3.737, 21.524], [5.515, 4.848, 21.797], [3.762, 7.515, 22.899], [1.991, 5.055, 19.691], [5.514, -0.396, 21.806], [0.264, 3.736, 21.523], [9.014, 0.966, 23.286], [7.586, 7.89, 18.077], [2.013, 0.971, 23.293], [3.764, 2.267, 22.917], [5.514, 0.968, 23.283], [8.913, 9.481, 17.758], [7.206, 1.196, 19.212], [-0.024, 5.622, 17.389], [2.014, 8.663, 23.33], [2.014, 3.416, 23.336], [1.855, 9.994, 15.962], [0.596, 3.324, 18.118], [9.01, 3.411, 23.335], [0.267, 8.99, 21.513], [3.756, 1.018, 21.33], [7.035, -0.13, 17.661], [2.013, 6.221, 23.277], [6.847, 2.074, 15.224], [7.263, 1.013, 21.328], [9.058, 5.354, 19.633], [7.634, 5.228, 17.459], [3.76, 9.852, 17.928], [5.387, 7.52, 19.44], [1.484, 4.741, 16.101], [5.509, 4.97, 19.581], [3.752, 6.266, 21.313], [9.125, 3.882, 18.017], [0.266, 7.513, 22.898], [5.516, 8.659, 23.325], [2.014, -0.391, 21.811], [7.264, 8.986, 21.507], [9.366, 8.49, 16.016], [1.358, 7.487, 13.01], [3.762, 8.99, 21.513], [3.866, 6.114, 18.93], [0.264, 2.266, 22.918], [1.722, 9.321, 17.869], [9.015, 6.216, 23.265], [0.447, 1.562, 19.288], [9.014, 4.847, 21.797], [2.014, 4.853, 21.802], [2.397, 1.14, 14.977], [5.601, -0.193, 19.742], [5.517, 3.413, 23.336], [5.215, 4.496, 15.104], [1.934, -0.142, 19.666], [5.512, 6.219, 23.264], [0.266, 1.018, 21.331], [7.264, 2.264, 22.914], [5.598, 8.883, 15.791], [4.73, 6.857, 17.218], [9.013, 8.656, 23.323], [0.173, 0.268, 17.837], [7.064, 6.248, 19.157], [9.016, -0.397, 21.806], [4.274, 1.33, 15.439], [7.262, 6.26, 21.309], [0.454, 6.466, 19.177], [6.093, 0.095, 14.416], [1.319, 6.625, 14.267], [9.057, 2.445, 19.494], [0.172, 5.73, 14.785], [2.357, 1.284, 12.981], [5.306, 2.104, 18.648], [8.826, 6.375, 15.782], [9.49, 9.724, 15.109], [7.644, 2.392, 17.513], [2.107, 3.77, 18.648], [2.255, 7.411, 18.586], [4.746, 6.962, 15.108], [-0.082, 8.27, 18.572], [0.114, 5.837, 11.371], [1.111, 4.743, 11.641], [5.328, 2.945, 16.593], [3.043, 4.548, 17.536], [1.788, 2.922, 15.441]]}, "run_times": ["melt and quench of 2 cells with the learned potential PET-MAD, 64 runs (162 atoms): 2,547 to 5,842 s each on 4 vCPUs (AMD EPYC, Intel Xeon).", "r²SCAN relaxation, 128 runs (162 atoms): 96 to 943 s each on 16 vCPUs (AMD EPYC, Intel Xeon).", "HSE06 single point, 4 runs (162 atoms): 410 to 901 s each on 16 vCPUs (AMD EPYC, Intel Xeon)."]}